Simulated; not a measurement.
{"material": "amorphous SiO₂/largely crystalline HfO₂ with an oxide layer of 75% La and 25% Li", "family": "dipole layers between amorphous silica and largely crystalline hafnia", "design": {"dopant": "La", "codopant": "Li", "share": 25}, "added_cations_1e14_per_cm2": {"La": 5.44, "Li": 1.81}, "method": "Learned potentials made this structure. NEP89 quenched the two films, and PET-MAD relaxed them, and then, with every mass set to 25 u, melted the middle of the stack at 5000 K, held it at 3200 K for 4.5 ps, cooled it to 1400 K in 9 ps and then to 100 K, and relaxed it. r²SCAN at 500 eV (PAW, Γ point, dipole correction) then relaxed it for up to 12 steps, towards 0.12 eV/Å. Atoms tagged 0 stayed where the potentials put them, and those tagged 2 moved as one body. The undoped stacks' and crystalline oxides' values were calculated beforehand in the DFT code, with the same PAW files. A threshold shift is the vacuum step of a blank, which is the same stack with a layer of HfO₂, less this stack's.", "check_against_measurements": "This method missed its check: for six elements, differences between mean shifts were 0.32 V off, where 0.25 was allowed and predicting no change gives 0.44. That supports a large change's direction, and not its size. The other quantities are unchecked. No measured shift was compared for Li.", "limits": "There is no silicon channel, gate metal or fixed charge, and the layer was put at the interface by hand. The potentials have no explicit long-range electrostatics. PET-MAD's energies favour large dipoles more than r²SCAN's do, so it probably exaggerates differences between layers. The slab's free faces can set its gap. The melt's height is fixed by an assumed volume for each oxide, which the added thickness mostly repeats.", "note": "This is one small glass. Its step scatters from glass to glass by 0.6 to 1.2 V, depending on the layer, so only the mean of many is a prediction. A state's shares are as the DFT code divides it among the atoms, and another division would give other shares.", "zero_of_the_shifts": "The blank only adds HfO₂ to HfO₂, which should shift nothing, yet its vacuum step lies 0.26 ± 0.05 V from that of the stack with no layer, for an unknown cause. So the zero of these shifts is unsure by about that much, and those from the blank were mostly more negative than the measured ones.", "threshold_shift_of_all_cells_V": {"mean": -0.738, "standard_error": 0.068, "cells": 127, "mean_from_the_stack_with_no_layer": -0.471}, "r2SCAN": {"vacuum_step_hafnia_less_silica_eV": -0.462, "slab_gap_eV": 4.35, "highest_filled_state_shares": {"Si": 0.0, "O": 0.95, "Hf": 0.04, "La": 0.0, "Li": 0.0}, "lowest_empty_state_shares": {"Si": 0.28, "O": 0.65, "Hf": 0.0, "La": 0.06, "Li": 0.0}, "threshold_shift_V": -1.321, "largest_force_left_eV_per_angstrom": 0.065, "dopants": {"La": {"effective_coordination_number": 5.4, "oxygen_bond_angstrom": 2.439, "share_of_its_oxygens_on_Si": 0.71, "share_of_its_oxygens_on_Hf": 0.42}, "Li": {"effective_coordination_number": 3.6, "oxygen_bond_angstrom": 1.958, "share_of_its_oxygens_on_Si": 0.88, "share_of_its_oxygens_on_Hf": 0.25}}, "Si_O_Si_bridges": 39, "oxygens_on_one_Si": 18, "O_O_bonds": 0}, "structure_from_the_learned_potentials": {"cell_angstrom": [10.5, 10.5, 29.0], "elements": "Si Si Si O O Si O Si O O O O O Si O Si O Si O O O Si O O Si O O O O O Si Si Si O Si Si O Si O O O O Si O Si O O O O O Si Si O O O Si Si O O O Si O O Si O O O O O O O O O O Hf O Hf Hf Hf O O Hf O O O O O O Hf Hf O Hf Hf O O Hf Hf O O Hf Hf Hf O O O Hf O Hf O Hf Hf O O O O O Hf O O Hf O O O O O O O O O O Hf O O O O O Hf O O Hf O O O Hf O O O La Li Li O La La La O O La La O O O O", "tags": "011111111000010101011101111100100011001111100111110000000001000010010111211122221121122112212122121221212111221211121122111121211211222121222221111111111111111111", "positions_angstrom": [[6.223, 4.49, 6.488], [7.443, 4.226, 9.362], [7.177, 1.983, 11.378], [3.193, 1.887, 12.384], [7.818, 1.954, 14.81], [1.895, 5.904, 10.199], [1.052, 4.678, 9.534], [0.735, 5.232, 15.054], [10.158, 4.26, 14.306], [4.187, 0.811, 5.837], [7.568, 8.087, 5.939], [6.368, 3.982, 8.015], [7.666, 4.291, 5.74], [3.584, 2.143, 16.159], [9.73, 7.758, 7.42], [4.446, 1.041, 11.958], [4.166, 2.169, 8.031], [8.728, 1.122, 13.685], [9.373, 4.705, 7.674], [7.476, 0.728, 10.444], [4.438, 10.038, 12.631], [3.15, 8.992, 12.547], [4.89, 8.663, 6.292], [0.872, 4.526, 16.526], [5.842, 6.882, 16.355], [7.404, 5.849, 9.72], [7.799, 10.038, 16.463], [6.757, 8.744, 10.478], [3.679, 10.112, 8.131], [10.27, 10.38, 7.148], [7.154, 10.016, 9.436], [9.988, 9.17, 8.161], [6.169, 7.696, 6.748], [6.127, 0.39, 8.312], [6.457, 7.217, 9.876], [4.291, 6.108, 11.983], [9.416, 6.224, 5.39], [9.2, 7.764, 5.885], [9.033, 3.597, 9.624], [2.961, 5.325, 11.282], [8.061, 4.229, 16.472], [0.862, 7.079, 10.762], [1.75, 8.237, 9.936], [8.571, 9.499, 8.838], [10.389, 3.931, 8.687], [3.686, 7.463, 12.707], [5.906, 1.667, 12.394], [6.761, 3.331, 10.563], [2.657, 7.022, 9.237], [10.3, 1.291, 14.07], [9.216, 4.729, 6.044], [3.746, 9.859, 6.51], [6.428, 7.874, 8.371], [5.076, 3.48, 5.882], [2.205, 9.547, 5.97], [0.645, 10.102, 5.814], [0.906, 2.618, 6.145], [0.977, 9.071, 8.782], [0.717, 1.18, 5.342], [5.204, 6.645, 10.722], [3.995, 2.358, 6.411], [5.842, 6.102, 6.449], [2.51, 2.918, 6.019], [4.596, 0.791, 8.794], [4.473, 0.87, 10.359], [0.59, 2.769, 7.765], [10.373, 3.712, 5.468], [2.482, 9.168, 11.043], [10.183, 8.895, 5.119], [4.989, 8.21, 15.963], [8.473, 2.082, 12.347], [5.014, 5.202, 13.07], [9.7, 4.685, 22.059], [6.137, 6.441, 17.992], [7.993, 4.762, 18.459], [2.649, 5.974, 18.191], [0.952, 0.55, 22.352], [6.2, 8.458, 23.449], [2.696, 3.212, 23.451], [6.2, 9.932, 22.059], [2.825, 8.734, 18.011], [9.733, 2.149, 19.8], [6.2, 1.96, 21.866], [2.54, 0.728, 18.369], [4.364, 8.635, 20.014], [4.448, 1.915, 23.824], [0.95, 1.92, 23.824], [4.454, 0.833, 20.185], [6.168, 2.338, 19.762], [9.7, 3.214, 23.451], [2.702, 9.935, 22.065], [9.623, 7.518, 19.75], [6.197, 3.211, 23.45], [1.177, 3.388, 19.716], [0.95, 7.168, 23.824], [9.703, 8.463, 23.453], [4.426, 10.156, 18.48], [2.7, 1.962, 21.866], [6.214, 1.0, 18.295], [4.45, 0.548, 22.35], [4.448, 5.797, 22.344], [7.862, 10.113, 18.517], [6.203, 7.209, 21.862], [4.493, 6.068, 20.071], [7.946, 1.916, 23.822], [0.899, 9.994, 18.3], [4.204, 0.609, 16.482], [2.72, 2.13, 19.765], [7.951, 7.166, 23.818], [0.949, 5.802, 22.348], [6.147, 7.564, 19.777], [0.946, 4.362, 23.877], [7.952, 3.347, 19.981], [2.159, 1.999, 15.348], [4.327, 3.403, 19.888], [4.449, 4.357, 23.872], [0.824, 4.962, 18.495], [0.931, 6.117, 20.213], [9.706, 1.965, 21.867], [2.701, 8.461, 23.451], [0.87, 0.841, 20.243], [9.662, 6.158, 18.235], [3.403, 3.133, 17.505], [6.188, 3.814, 18.277], [7.948, 4.358, 23.873], [7.862, 6.101, 20.13], [9.702, 9.935, 22.064], [9.523, 8.835, 18.116], [2.128, 4.971, 14.257], [6.199, 4.682, 22.059], [2.72, 7.444, 19.705], [8.04, 0.849, 20.198], [4.452, 7.164, 23.818], [2.699, 7.212, 21.864], [9.711, 7.214, 21.865], [6.13, 9.011, 18.307], [7.949, 5.797, 22.346], [9.765, 0.937, 18.137], [2.697, 4.685, 22.062], [7.95, 0.547, 22.351], [4.452, 9.605, 23.876], [7.949, 9.607, 23.876], [0.952, 9.611, 23.881], [4.459, 4.803, 18.31], [4.754, 2.808, 15.206], [4.878, 5.532, 16.129], [0.47, 6.813, 15.255], [9.191, 8.403, 15.67], [3.882, 4.735, 14.639], [1.354, 0.226, 14.839], [0.952, 8.581, 19.776], [2.583, 7.966, 15.75], [1.452, 2.944, 13.222], [9.766, 2.633, 16.187], [7.242, 6.84, 15.557], [0.86, 9.559, 16.305], [6.112, 0.103, 15.116], [6.656, 4.181, 14.728], [2.237, 9.312, 13.816], [8.195, 10.108, 13.749], [9.708, 3.609, 18.342], [7.913, 8.64, 20.032]]}, "structure_after_r2SCAN": {"cell_angstrom": [10.5, 10.5, 29.0], "elements": "Si Si Si O O Si O Si O O O O O Si O Si O Si O O O Si O O Si O O O O O Si Si Si O Si Si O Si O O O O Si O Si O O O O O Si Si O O O Si Si O O O Si O O Si O O O O O O O O O O Hf O Hf Hf Hf O O Hf O O O O O O Hf Hf O Hf Hf O O Hf Hf O O Hf Hf Hf O O O Hf O Hf O Hf Hf O O O O O Hf O O Hf O O O O O O O O O O Hf O O O O O Hf O O Hf O O O Hf O O O La Li Li O La La La O O La La O O O O", "tags": "011111111000010101011101111100100011001111100111110000000001000010010111211122221121122112212122121221212111221211121122111121211211222121222221111111111111111111", "positions_angstrom": [[6.223, 4.49, 6.488], [7.427, 4.243, 9.358], [7.125, 2.025, 11.355], [3.135, 2.081, 12.302], [7.742, 2.305, 14.723], [1.858, 5.948, 10.194], [1.042, 4.708, 9.517], [0.565, 5.599, 14.954], [10.041, 4.584, 14.198], [4.187, 0.811, 5.837], [7.568, 8.087, 5.939], [6.368, 3.982, 8.015], [7.666, 4.291, 5.74], [3.454, 2.518, 16.098], [9.73, 7.758, 7.42], [4.362, 1.174, 11.932], [4.166, 2.169, 8.031], [8.681, 1.407, 13.681], [9.373, 4.705, 7.674], [7.45, 0.748, 10.452], [4.323, 10.195, 12.647], [3.057, 9.133, 12.548], [4.89, 8.663, 6.292], [0.661, 4.95, 16.464], [5.633, 7.271, 16.267], [7.382, 5.863, 9.73], [7.547, 10.424, 16.422], [6.763, 8.753, 10.476], [3.679, 10.112, 8.131], [10.27, 10.38, 7.148], [7.156, 10.032, 9.446], [9.988, 9.17, 8.161], [6.169, 7.696, 6.748], [6.127, 0.39, 8.312], [6.439, 7.234, 9.878], [4.215, 6.245, 11.958], [9.416, 6.224, 5.39], [9.2, 7.764, 5.885], [9.022, 3.612, 9.616], [2.907, 5.394, 11.298], [7.889, 4.608, 16.44], [0.821, 7.112, 10.756], [1.726, 8.276, 9.962], [8.571, 9.499, 8.838], [10.389, 3.931, 8.687], [3.624, 7.613, 12.638], [5.851, 1.737, 12.372], [6.701, 3.347, 10.513], [2.641, 7.068, 9.258], [10.241, 1.63, 14.062], [9.216, 4.729, 6.044], [3.746, 9.859, 6.51], [6.428, 7.874, 8.371], [5.076, 3.48, 5.882], [2.205, 9.547, 5.97], [0.645, 10.102, 5.814], [0.906, 2.618, 6.145], [0.977, 9.071, 8.782], [0.717, 1.18, 5.342], [5.152, 6.696, 10.684], [3.995, 2.358, 6.411], [5.842, 6.102, 6.449], [2.51, 2.918, 6.019], [4.596, 0.791, 8.794], [4.447, 0.899, 10.348], [0.59, 2.769, 7.765], [10.373, 3.712, 5.468], [2.397, 9.275, 11.034], [10.183, 8.895, 5.119], [4.774, 8.593, 15.879], [8.439, 2.221, 12.262], [4.935, 5.37, 13.06], [9.428, 5.158, 21.994], [5.924, 6.902, 17.91], [7.76, 5.207, 18.406], [2.398, 6.447, 18.093], [0.679, 1.023, 22.287], [5.928, 8.932, 23.384], [2.424, 3.685, 23.387], [5.928, 10.406, 21.995], [2.585, 9.186, 17.979], [9.477, 2.593, 19.734], [5.927, 2.433, 21.802], [2.275, 1.198, 18.289], [4.104, 9.094, 19.982], [4.176, 2.389, 23.76], [0.677, 2.394, 23.76], [4.196, 1.297, 20.122], [5.909, 2.804, 19.693], [9.427, 3.687, 23.387], [2.429, 10.408, 22.001], [9.361, 7.973, 19.686], [5.924, 3.684, 23.386], [0.966, 3.857, 19.629], [0.678, 7.642, 23.76], [9.43, 8.936, 23.388], [4.167, 10.604, 18.438], [2.428, 2.436, 21.801], [5.971, 1.47, 18.226], [4.177, 1.022, 22.286], [4.175, 6.27, 22.28], [7.599, 10.556, 18.462], [5.93, 7.682, 21.798], [4.235, 6.528, 19.994], [7.673, 2.389, 23.758], [0.653, 10.424, 18.234], [4.0, 0.969, 16.436], [2.463, 2.574, 19.715], [7.678, 7.639, 23.753], [0.677, 6.275, 22.284], [5.886, 8.016, 19.71], [0.673, 4.836, 23.813], [7.7, 3.803, 19.923], [2.046, 2.378, 15.269], [4.057, 3.861, 19.808], [4.176, 4.83, 23.808], [0.571, 5.428, 18.429], [0.667, 6.573, 20.145], [9.433, 2.438, 21.803], [2.428, 8.934, 23.386], [0.611, 1.302, 20.183], [9.413, 6.626, 18.151], [3.257, 3.559, 17.377], [5.949, 4.287, 18.231], [7.676, 4.831, 23.809], [7.611, 6.56, 20.068], [9.43, 10.408, 22.0], [9.276, 9.299, 18.083], [2.001, 5.354, 14.227], [5.926, 5.156, 21.994], [2.473, 7.896, 19.652], [7.788, 1.311, 20.129], [4.179, 7.637, 23.753], [2.426, 7.685, 21.8], [9.438, 7.688, 21.801], [5.858, 9.471, 18.264], [7.676, 6.27, 22.282], [9.534, 1.392, 18.059], [2.424, 5.158, 21.998], [7.677, 1.02, 22.287], [4.18, 10.079, 23.811], [7.676, 10.08, 23.812], [0.68, 10.084, 23.817], [4.212, 5.243, 18.227], [4.668, 3.098, 15.146], [4.658, 5.927, 16.075], [0.247, 7.172, 15.125], [8.987, 8.786, 15.603], [3.753, 5.071, 14.637], [1.234, 0.527, 14.78], [0.702, 9.032, 19.72], [2.376, 8.258, 15.795], [1.432, 3.268, 13.198], [9.636, 3.037, 16.147], [7.023, 7.19, 15.459], [0.639, 9.921, 16.255], [5.919, 0.512, 15.065], [6.549, 4.537, 14.691], [2.108, 9.476, 13.78], [8.171, 10.388, 13.782], [9.483, 4.07, 18.314], [7.647, 9.096, 19.975]]}, "run_times": ["melt and quench of 2 cells with the learned potential PET-MAD, 64 runs (162 atoms): 2,010 to 5,324 s each on 4 vCPUs (AMD EPYC, Intel Xeon).", "r²SCAN relaxation, 127 runs (162 atoms): 122 to 1,111 s each on 16 vCPUs (AMD EPYC, Intel Xeon).", "HSE06 single point, 4 runs (162 atoms): 418 to 564 s each on 16 vCPUs (AMD EPYC)."]}